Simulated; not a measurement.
{"title": "On SnF₄(001), one Sn atom takes 2 I in exchange for the surface's halide", "sort": "ligand exchange", "process": "A model of a step in thermal atomic layer etching. Materials and reagents are varied systematically, so this pair needn't be a known or workable etch.", "surface": "SnF₄(001). The reacting atom is one of the top Sn atoms, chosen for its low coordination. It starts with 6 F as neighbours, of which 2 F are terminal.", "notation": "Each energy is that of its equation's right side less the left, so it's negative where energy is released. What isn't in square brackets is a gas.", "series": [{"series": "On fluorides and fluorinated surfaces, a metal atom takes 2 I in exchange for the surface's halide", "what_changes": "the surface", "here": "SnF₄(001)"}, {"series": "On SnF₄(001), one Sn atom takes 2 of an anionic ligand in exchange for the surface's halide", "what_changes": "the ligand", "here": "I"}, {"series": "On SnF₄(001), one Sn atom takes one I after another", "what_changes": "their number", "here": 2}], "method": {"slab": "The slab was cut from the crystal, at r²SCAN+rVV10's lattice, as a stoichiometric and nonpolar one whose ending the learned potential PET-MAD chose. Both its sides were relaxed in r²SCAN+rVV10 before its lowest atoms were held. For this record DFT relaxed all but the 40 held atoms of the slab's 150 (Sn₃₀F₁₂₀), in a periodic cell of 12.84 by 12.84 Å at 90° (1.65 nm²) that is 30 Å high.", "dft": "Plane-wave PAW DFT in our DFT code, with a cutoff of 570 eV (around which the plane waves fade out), the Γ point alone, Gaussian smearing of 0.02 eV and a dipole correction. Each gas is one molecule in a box, at the same cutoff. Structures were converged on r²SCAN+rVV10's own forces, to 0.03 eV/Å unless a doubt says otherwise, by our optimiser, in which a learned potential only chooses the next point. Each energy is then a single point with a search for lower electronic states, magnetic ones included. The values in HSE06-D3(BJ), rev-vdW-DF2, RPBE and ωB97M-V are such single points on r²SCAN+rVV10's structures, and not those methods' own minima or saddles. RPBE has no dispersion term, so can put a state that dispersion binds, as it does a large adsorbed molecule, far too high.", "search": "Each changed surface was searched with the potential PET-MAD-S 1.6, learned from r²SCAN without spin, with D3(BJ) added, in 240 to 480 relaxations from random starts, short hot dynamics, ligands placed anew and hops of anions. Only forms in which every ligand is whole and bonded to the reacting atom, and no other metal atom has moved by over 1.6 Å, were counted. Those counts include a deeper search, from new starts and with more moves of anions, for the surface with 2 I on its Sn atom and 2 F fewer and the surface without its Sn atom and 4 F. The vacancy was also searched without the limit on moves, which gained 0.1 eV at most. Molecules' shapes and spins were searched with the learned potential OrbMol-v2. DFT relaxed the lowest one or few of each, and its own lowest is given. A lower form may exist.", "crystal": "The bulk crystal is SnF₄ in the space group I4/mmm, relaxed in r²SCAN+rVV10, with a 6×6×7 mesh of k-points."}, "known_errors": ["This sort missed our check against the temperatures at which chlorosilanes and TiCl₄ begin to etch fluoride powders, which tests only an order. Over 17 cases, the energy of an atom's whole removal from one flat face in r²SCAN+rVV10 put 28 of 38 like pairs (74%) in the measured order, where the mark was 75% and chance gives 50%. Those cases rest on seven slabs, and no other ligand or sort of surface was tested.", "A search with twice the effort and another seed led DFT to a form of one of the changed surfaces over 0.1 eV lower in 11 of 46 repeated cases (by up to 1.33 eV). Those repeats were made without any deeper search. On halides, slabs with 1.5 to 2.1 times the atoms changed 12 cases' energies by 0.076 eV on average (2.1% of their mean size), and by at most 0.22. VASP, on the same structures and where it found the same total moments, changed 26 cases' energies by 0.035 eV on average (1.3% of their mean size), and by at most 0.18. A finer k-mesh changed 24 cases' energies by 0.007 eV on average (0.2% of their mean size), and by at most 0.08.", "With two or more ligands on the atom, one search alone can miss a far lower form. ", "Molecules and crystals passed our check of the changes between like cases, against measured or tabulated enthalpies, which include the vibrations that these energies lack. r²SCAN+rVV10's mean errors, with their shares of the enthalpies' mean size, were 0.17 eV (5%) for 19 sublimations of halides, 0.10 eV (9%) for 13 gaseous dimers and adducts, 0.31 eV (33%) for 9 gas reactions that each exchange two to four F for Cl (half of it from InF₃ alone) and 0.33 eV (35%) for 4 reactions that form gaseous acetylacetonates. In the first two groups its values mostly lie above the enthalpies. On r²SCAN+rVV10's structures the four shares were 4, 8, 50 and 52% in HSE06-D3(BJ); 11, 10, 39 and 46% in rev-vdW-DF2; 43, 42, 41 and 53% in RPBE; 4, 5, 35 and 24% in ωB97M-V.", "Energies are electronic ones, extrapolated to no smearing, with no zero-point, thermal or entropy terms and no spin–orbit coupling. They hold for this slab and coverage, and the slab's size wasn't varied for this case.", "These are differences between minima. No barrier was calculated, nor any decomposition of the ligands, and each gas is the one written molecule, though some would condense or form larger ones."], "values": [{"quantity": "energy to take up the last ligand from its acid", "definition": "[the surface with 1 I on its Sn atom and 1 F fewer] + HI → [the surface with 2 I on its Sn atom and 2 F fewer] + HF", "eV": {"r²SCAN+rVV10": 0.74, "HSE06-D3(BJ)": 0.44, "rev-vdW-DF2": 0.5, "RPBE": 0.59, "ωB97M-V": 0.79}, "agreement": "The 4 methods with dispersion agree on the sign, and span 0.35 eV, or 47% of r²SCAN+rVV10's value. RPBE, without dispersion, has the same sign as r²SCAN+rVV10."}, {"quantity": "energy for the atom to leave with its ligands", "definition": "[the surface with 2 I on its Sn atom and 2 F fewer] → [the surface without its Sn atom and 4 F] + SnF₂I₂", "eV": {"r²SCAN+rVV10": 3.06, "HSE06-D3(BJ)": 2.82, "rev-vdW-DF2": 2.07, "RPBE": 0.01, "ωB97M-V": 2.81}, "agreement": "The 4 methods with dispersion agree on the sign, and span 0.99 eV, or 32% of r²SCAN+rVV10's value."}, {"quantity": "energy for the atom to leave as its plain halide", "definition": "[the starting surface] → [the surface without its Sn atom and 4 F] + SnF₄", "eV": {"r²SCAN+rVV10": 4.56, "HSE06-D3(BJ)": 4.04, "rev-vdW-DF2": 3.28, "RPBE": 1.47, "ωB97M-V": 4.3}, "agreement": "The 4 methods with dispersion agree on the sign, and span 1.28 eV, or 28% of r²SCAN+rVV10's value. RPBE, without dispersion, has the same sign as r²SCAN+rVV10."}, {"quantity": "energy of the whole removal from this site", "definition": "[the starting surface] + 2 HI → [the surface without its Sn atom and 4 F] + SnF₂I₂ + 2 HF", "eV": {"r²SCAN+rVV10": 3.18, "HSE06-D3(BJ)": 2.41, "rev-vdW-DF2": 1.87, "RPBE": 0.12, "ωB97M-V": 2.89}, "agreement": "The 4 methods with dispersion agree on the sign, and span 1.31 eV, or 41% of r²SCAN+rVV10's value. RPBE, without dispersion, has the same sign as r²SCAN+rVV10."}, {"quantity": "energy of the whole removal from the bulk crystal", "definition": "[one Sn atom's share of the bulk crystal] + 2 HI → SnF₂I₂ + 2 HF", "eV": {"r²SCAN+rVV10": 0.74, "HSE06-D3(BJ)": 0.11, "rev-vdW-DF2": 0.06, "RPBE": -1.06, "ωB97M-V": 0.56}, "agreement": "The 4 methods with dispersion agree on the sign, and span 0.68 eV, or 92% of r²SCAN+rVV10's value. RPBE, without dispersion, has the opposite sign to r²SCAN+rVV10."}, {"quantity": "energy to take up the last ligand from another reagent", "definition": "[the surface with 1 I on its Sn atom and 1 F fewer] + SiI₄ → [the surface with 2 I on its Sn atom and 2 F fewer] + SiFI₃", "eV": {"r²SCAN+rVV10": 0.17, "HSE06-D3(BJ)": 0.06, "rev-vdW-DF2": -0.01, "RPBE": 0.1, "ωB97M-V": 0.22}, "agreement": "The 4 methods with dispersion lie on both sides of zero, and span 0.23 eV, or 135% of r²SCAN+rVV10's value. RPBE, without dispersion, has the same sign as r²SCAN+rVV10."}, {"quantity": "energy of the whole removal from this site by that reagent", "definition": "[the starting surface] + 2 SiI₄ → [the surface without its Sn atom and 4 F] + SnF₂I₂ + 2 SiFI₃", "eV": {"r²SCAN+rVV10": 2.03, "HSE06-D3(BJ)": 1.66, "rev-vdW-DF2": 0.87, "RPBE": -0.85, "ωB97M-V": 1.74}, "agreement": "The 4 methods with dispersion agree on the sign, and span 1.16 eV, or 57% of r²SCAN+rVV10's value. RPBE, without dispersion, has the opposite sign to r²SCAN+rVV10."}], "notes": ["In the search for the surface with 2 I on its Sn atom and 2 F fewer, the learned potential met a form 1.36 eV below its own lowest, in which a ligand was no longer bonded to the reacting atom, and which DFT didn't calculate. That form was passed over, so the state may be metastable."], "states": {"about": "All of these are r²SCAN+rVV10's, unless a key names another method. An atom's number is its place in the cell, and a bonded neighbour is any atom within about 1.3 times the sum of the covalent radii. A slab's gap and edges are those of the whole thin slab at its k-points, surface states and underside included, so they aren't the material's own. Where a molecule has no bound empty level, its LUMO is a state of its box. The dipole is the whole cell's, and is positive where its positive end is on top. Numbers differ from state to state. Positions are those of the reacting atom, its ligands and their bonded neighbours, or of the atoms around a vacancy, with the vacuum along +z.", "each": [{"state": "the starting surface", "formula": "Sn₃₀F₁₂₀", "bonded_neighbours_Å": {"Sn13": "F79 1.87, F80 1.89, F78 2.03, F83 2.03, F117 2.03, F92 2.03"}, "bonds_that_tie_it_to_the_surface_Å": {"Sn13": [2.03, 2.03, 2.03, 2.03]}, "bader_charges_e": {"Sn13": 2.87}, "gap_eV": {"r²SCAN+rVV10": 4.47, "HSE06-D3(BJ)": 5.94}, "band_edges_from_the_vacuum_eV": {"r²SCAN+rVV10": {"highest_filled": -11.32, "lowest_empty": -6.85}, "HSE06-D3(BJ)": {"highest_filled": -12.55, "lowest_empty": -6.61}}, "dipole_e_Å": 0.0, "positions_Å": "Sn13 6.42 0.00 15.54; F78 7.06 1.93 15.56; F79 6.42 0.00 17.41; F80 6.42 0.00 13.65; F83 8.35 -0.64 15.56; F92 5.78 -1.93 15.56; F117 4.49 0.64 15.56"}, {"state": "the surface with 1 I on its Sn atom and 1 F fewer", "formula": "Sn₃₀IF₁₁₉", "other_starts_relaxed_by_dft_lie_higher_by_eV": [0.0], "bonded_neighbours_Å": {"Sn13": "F80 1.90, F78 2.06, F83 2.06, F116 2.06, F79 2.06, I150 2.62"}, "bonds_that_tie_it_to_the_surface_Å": {"Sn13": [2.06, 2.06, 2.06, 2.06]}, "ligands'_bonds_to_metal_atoms_Å": ["I: I150–Sn13 2.62"], "rise_from_its_starting_place_Å": 0.13, "bader_charges_e": {"Sn13": 2.47, "I150": -0.17}, "gap_eV": {"r²SCAN+rVV10": 2.07, "HSE06-D3(BJ)": 2.83}, "dipole_e_Å": 0.46}, {"state": "the surface with 2 I on its Sn atom and 2 F fewer", "formula": "Sn₃₀I₂F₁₁₈", "other_starts_relaxed_by_dft_lie_higher_by_eV": [0.0, 0.46], "bonded_neighbours_Å": {"Sn13": "F79 1.90, F78 2.05, F115 2.10, F82 2.10, I149 2.66, I150 2.81"}, "bonds_that_tie_it_to_the_surface_Å": {"Sn13": [2.05, 2.1, 2.1]}, "ligands'_bonds_to_metal_atoms_Å": ["I: I149–Sn13 2.66", "I: I150–Sn10 2.75, I150–Sn13 2.81"], "rise_from_its_starting_place_Å": 0.58, "bader_charges_e": {"Sn13": 2.27, "I149": -0.2, "I150": -0.21, "sum over the ligands": -0.41}, "gap_eV": {"r²SCAN+rVV10": 1.94, "HSE06-D3(BJ)": 2.7}, "band_edges_from_the_vacuum_eV": {"r²SCAN+rVV10": {"highest_filled": -8.0, "lowest_empty": -6.06}, "HSE06-D3(BJ)": {"highest_filled": -8.5, "lowest_empty": -5.79}}, "dipole_e_Å": 0.7, "positions_Å": "Sn10 7.79 4.09 15.72; Sn13 6.34 -0.26 16.12; F78 5.70 -2.03 15.32; F79 6.59 0.31 14.32; F82 8.30 -0.98 15.90; F115 4.45 0.58 15.80; I149 5.79 -1.19 18.55; I150 7.37 1.99 17.44"}, {"state": "HI", "formula": "HI", "bonded_neighbours_Å": {"H1": "I2 1.61"}, "bader_charges_e": {"H1": -0.06, "I2": 0.06}}, {"state": "HF", "formula": "HF", "bonded_neighbours_Å": {"H1": "F2 0.92"}, "bader_charges_e": {"H1": 0.72, "F2": -0.72}}, {"state": "the surface without its Sn atom and 4 F", "formula": "Sn₂₉F₁₁₆", "other_starts_relaxed_by_dft_lie_higher_by_eV": [0.0, 0.07, 0.16], "bonded_neighbours_Å": {"F82": "Sn4 1.90", "F78": "Sn21 1.90", "F77": "Sn10 1.86", "F79": "Sn20 1.90", "Sn21": "F113 1.88, F78 1.90, F114 1.92, F123 2.08, F112 2.10, F143 2.13", "Sn15": "F92 1.86, F93 1.88, F102 2.00, F124 2.01, F91 2.04", "Sn10": "F77 1.86, F70 1.88, F67 2.00, F68 2.01, F69 2.04", "Sn20": "F105 1.89, F79 1.90, F111 2.02, F75 2.03, F99 2.04, F110 2.04"}, "gap_eV": {"r²SCAN+rVV10": 3.42, "HSE06-D3(BJ)": 4.88}, "dipole_e_Å": 0.05, "positions_Å": "Sn10 7.72 16.62 15.20; Sn15 5.11 9.08 15.18; Sn20 5.14 15.41 11.73; Sn21 2.71 14.12 15.61; F77 7.22 15.30 16.40; F78 4.50 13.52 15.63; F79 5.30 15.49 13.62; F82 8.34 12.18 15.63"}, {"state": "SnF₂I₂", "formula": "SnI₂F₂", "bonded_neighbours_Å": {"Sn1": "F2 1.90, F3 1.90, I5 2.64, I4 2.64"}, "bader_charges_e": {"Sn1": 1.98, "F2": -0.7, "F3": -0.7, "I4": -0.29, "I5": -0.29}, "homo_lumo_gap_eV": {"r²SCAN+rVV10": 3.53, "HSE06-D3(BJ)": 4.24}, "positions_Å": "Sn1 7.97 8.15 7.94; F2 6.56 9.15 8.73; F3 8.98 9.49 7.04; I4 6.95 6.51 6.14; I5 9.46 7.11 9.85"}, {"state": "SnF₄", "formula": "SnF₄", "bonded_neighbours_Å": {"Sn1": "F5 1.88, F4 1.88, F2 1.88, F3 1.88"}, "bader_charges_e": {"Sn1": 2.72, "F5": -0.68}}, {"state": "SiI₄", "formula": "SiI₄", "bonded_neighbours_Å": {"Si1": "I5 2.44, I3 2.44, I2 2.44, I4 2.44"}, "bader_charges_e": {"Si1": 2.04, "I5": -0.51}}, {"state": "SiFI₃", "formula": "SiI₃F", "bonded_neighbours_Å": {"Si1": "F2 1.58, I5 2.42, I3 2.42, I4 2.42"}, "bader_charges_e": {"Si1": 2.5, "F2": -0.87, "I5": -0.54}}]}, "run_times": ["r²SCAN+rVV10 relaxation in our DFT code, with the learned potential PET-MAD choosing the steps, 15 runs (145 to 150 atoms): 55 to 278 s each on 16 vCPUs (AMD EPYC, Intel Xeon).", "r²SCAN+rVV10 single point in our DFT code, with a search for lower electronic states, 15 runs (145 to 150 atoms): 74 to 215 s each on 16 vCPUs (AMD EPYC, AMD EPYC 9755, Intel Xeon).", "search for low forms with the learned potential PET-MAD and D3(BJ), 7 runs (145 to 150 atoms): 1,884 to 8,498 s each on 16 vCPUs (AMD EPYC, Intel Xeon).", "search for low forms with the learned potential PET-MAD and D3(BJ) (150 atoms): 3,029 s on 32 vCPUs (AMD EPYC).", "rev-vdW-DF2 single point in our DFT code, with a search for lower electronic states, 5 runs (145 to 150 atoms): 54 to 308 s each on 16 vCPUs (AMD EPYC, AMD EPYC 9755, Intel Xeon).", "RPBE single point in our DFT code, with a search for lower electronic states, 5 runs (145 to 150 atoms): 41 to 258 s each on 16 vCPUs (AMD EPYC, Intel Xeon, Intel Xeon 6975P-C).", "HSE06-D3(BJ) single point in our DFT code, with a search for lower electronic states, 2 runs (145 to 150 atoms): 19 to 20 s each on one H200.", "ωB97M-V single point in our DFT code, with a search for lower electronic states, 2 runs (145 to 150 atoms): 34 to 40 s each on one H200.", "HSE06-D3(BJ) single point in our DFT code, with a search for lower electronic states (150 atoms): 17 s on one H100.", "ωB97M-V single point in our DFT code, with a search for lower electronic states (150 atoms): 46 s on one H100.", "HSE06-D3(BJ) single point in our DFT code, with a search for lower electronic states, 2 runs (145 to 150 atoms): 523 to 587 s each on 16 vCPUs (Intel Xeon, Intel Xeon 6975P-C).", "ωB97M-V single point in our DFT code, with a search for lower electronic states, 2 runs (145 to 150 atoms): 1,337 to 1,394 s each on 16 vCPUs (AMD EPYC).", "search for a molecule's low forms with the learned potential OrbMol-v2, 6 runs (2 to 5 atoms): 9 to 16 s each on 8 vCPUs (AMD EPYC).", "r²SCAN+rVV10 relaxation of a molecule in our DFT code, with the learned potential OrbMol-v2 choosing the steps, 6 runs (2 to 5 atoms): 12 to 58 s each on 16 vCPUs (AMD EPYC, Intel Xeon).", "r²SCAN+rVV10 single point of a molecule in our DFT code, with a search for lower electronic states, 6 runs (2 to 5 atoms): 32 to 56 s each on 8 vCPUs (AMD EPYC, AMD EPYC 9755).", "rev-vdW-DF2 single point of a molecule in our DFT code, with a search for lower electronic states, 6 runs (2 to 5 atoms): 18 to 31 s each on 8 vCPUs (AMD EPYC, AMD EPYC 9755).", "RPBE single point of a molecule in our DFT code, with a search for lower electronic states, 6 runs (2 to 5 atoms): 9 to 17 s each on 8 vCPUs (AMD EPYC, AMD EPYC 9755).", "HSE06-D3(BJ) single point of a molecule in our DFT code, with a search for lower electronic states, 2 runs (2 atoms): 19 to 23 s each on 8 vCPUs (AMD EPYC).", "ωB97M-V single point of a molecule in our DFT code, with a search for lower electronic states, 2 runs (2 atoms): 66 to 90 s each on 8 vCPUs (AMD EPYC).", "HSE06-D3(BJ) single point of a molecule in our DFT code, with a search for lower electronic states (5 atoms): 10 s on one H100.", "ωB97M-V single point of a molecule in our DFT code, with a search for lower electronic states (5 atoms): 13 s on one H100.", "HSE06-D3(BJ) single point of a molecule in our DFT code, with a search for lower electronic states, 3 runs (5 atoms): 10 to 17 s each on one H200.", "ωB97M-V single point of a molecule in our DFT code, with a search for lower electronic states, 3 runs (5 atoms): 13 to 20 s each on one H200.", "r²SCAN+rVV10 single point of the bulk crystal in our DFT code, with a search for lower electronic states (5 atoms): 7 s on 16 vCPUs (AMD EPYC).", "rev-vdW-DF2 single point of the bulk crystal in our DFT code, with a search for lower electronic states (5 atoms): 5 s on 16 vCPUs (AMD EPYC).", "RPBE single point of the bulk crystal in our DFT code, with a search for lower electronic states (5 atoms): 6 s on 16 vCPUs (AMD EPYC).", "HSE06-D3(BJ) single point of the bulk crystal in our DFT code, with a search for lower electronic states (5 atoms): 16 s on one H200.", "ωB97M-V single point of the bulk crystal in our DFT code, with a search for lower electronic states (5 atoms): 18 s on one H100."]}